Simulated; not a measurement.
{"formula": "C8H7N3O3", "space_group": "Cc", "property": "orbital make-up of the electronic states", "method": {"name": "r²SCAN+rVV10, with Löwdin's projections of the states", "program": "our DFT code", "known_error": "In our tests on 61 crystals, our DFT code and VASP agreed within 0.05 eV on a centre and 1 point on a share nine times in ten, but another choice of orbitals often changes a share by 10 to 60% of itself, and typically moves a centre by 0.1 eV, or by 0.3 for an early metal's d and 0.7 for a metal's p."}, "notes": ["Our DFT code projects the states on free atoms' orbitals, made orthogonal by Löwdin's method, and our own script averages over energy, so counts and shares are approximate.", "A shell's centre is the mean energy of the middle 80% of its filled states, over all its element's atoms, and its marks are the means around their 10% and 90% points. Its count includes its share of the bonds, so a formally empty shell has one too.", "What a shell has below the lowest energy that is counted, as in the 2s bands of N, O and F, is left out, so its count can be short.", "Energies are from the valence-band top, and states are counted down to −12 eV. A shell may have gaps between its marks, so its centre is a mean and needn't be a level. Weight in a distant band can pull a mark far out, and the centre too.", "The shares of the highest filled and the lowest empty state are means over any states that are degenerate with them. Those within 0.3 eV can differ, since a flatter band nearby can outweigh that state.", "The rest of the states lies in shells that aren't named, such as most elements' outer s, or in no orbital, as between the atoms."], "caution": "The crystal's structure or ground state is in some doubt; see the notes after the results.", "structure": {"cell": {"a": 7.368, "b": 19.286, "c": 5.991, "beta": 107.35}, "sites": [["C", "4a", 0, 0.056, 0], ["C", "4a", 0.0535, 0.1218, 0.6772], ["C", "4a", 0.1192, 0.0879, 0.8899], ["C", "4a", 0.2338, 0.4082, 0.1762], ["C", "4a", 0.3057, 0.4418, 0.3888], ["C", "4a", 0.3123, 0.274, 0.5698], ["C", "4a", 0.3574, 0.376, 0.0708], ["C", "4a", 0.4446, 0.2399, 0.4738], ["H", "4a", 0.0585, 0.0314, 0.168], ["H", "4a", 0.0956, 0.2497, 0.069], ["H", "4a", 0.0819, 0.4069, 0.0904], ["H", "4a", 0.151, 0.1453, 0.5961], ["H", "4a", 0.1331, 0.3366, 0.797], ["H", "4a", 0.1592, 0.2695, 0.4899], ["H", "4a", 0.2082, 0.4655, 0.47], ["O", "4a", 0.3856, 0.0481, 0.1745], ["O", "4a", 0.4001, 0.2016, 0.3006], ["O", "4a", 0.4265, 0.1188, 0.9134], ["N", "4a", 0.2794, 0.3416, 0.8602], ["N", "4a", 0.3246, 0.0847, 0.0004], ["N", "4a", 0.39, 0.3093, 0.76]], "relaxed_in": "r²SCAN+rVV10", "starting_structure": "a measured one from the Crystallography Open Database"}, "values": {"filled_shells": {"C 2p": {"electrons_per_atom": 2.6, "centre_eV": -5.19, "lower_mark_eV": -9.4, "upper_mark_eV": -1.3}, "H 1s": {"electrons_per_atom": 0.7, "centre_eV": -6.29, "lower_mark_eV": -10.0, "upper_mark_eV": -2.6}, "O 2p": {"electrons_per_atom": 4.4, "centre_eV": -3.88, "lower_mark_eV": -8.5, "upper_mark_eV": -1.2}, "N 2p": {"electrons_per_atom": 2.7, "centre_eV": -6.11, "lower_mark_eV": -9.9, "upper_mark_eV": -1.4}}, "shares_within_0.3_eV_of_the_valence_band_top_percent": {"C 2p": 62, "N 2p": 26, "O 2p": 11, "the rest": 1}, "shares_within_0.3_eV_of_the_conduction_band_bottom_percent": {"O 2p": 41, "C 2p": 29, "N 2p": 27, "the rest": 3}, "shares_of_the_highest_filled_state_percent": {"C 2p": 63, "N 2p": 28, "O 2p": 7, "the rest": 1}, "shares_of_the_lowest_empty_state_percent": {"O 2p": 40, "C 2p": 29, "N 2p": 27, "H 1s": 1, "the rest": 3}}, "ground_state": {"method": "r²SCAN+rVV10", "program": "our DFT code", "energy_above_hull_meV_per_atom": 434, "magnetic_order": "none"}, "notes_on_the_results": {"notes": ["The remaining notes are on the crystal's structure and ground state.", "In our tests on crystals of molecules, so narrow a gap in r²SCAN+rVV10 was typically 25 to 40% narrower than HSE06's, which may itself be too narrow."]}, "run_times": {"this_property": ["Our DFT code, r²SCAN+rVV10 single point with density of states (42 atoms, 80 k-points, 810-point k-mesh for the density of states): 2.6 min on 16 vCPUs (AMD EPYC)."]}}